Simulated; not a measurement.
{"formula": "ZnAu2(CN)8·8H2O", "space_group": "P-1", "property": "relaxed structure and formation energy", "method": {"name": "r²SCAN+rVV10", "program": "dft", "known_error": "On molecular and organic crystals with hydrogen in our tests, none with a Hubbard U, it put 14 formation energies 0.1 eV per atom below their measured enthalpies, and made volumes 5% too small, on average. Its competing phases and elements may have used one too. Put on one zero, their energies agreed within 0.13 meV per atom in nine of ten, but about one magnetic run in fifty ended in another state."}, "notes": ["The values with spin–orbit coupling rest on a further run, with no atom moved. All the others leave it out.", "The hull is built from a list of measured and predicted phases of these elements, in the same method. Most of those were relaxed by a learned potential and then loosely by DFT, which in a few left the potential's cell as it was.", "In our tests the cohesive energies of 22 transition metals missed by 0.4 eV per atom on average, and a compound carries its elements' errors in proportion.", "The formation energy leaves out zero-point energy, which matters with so much hydrogen.", "A label such as Au1 counts that element's sites, in the structure's order.", "Our list of phases has no other structure of this formula, so none was compared.", "In our tests on compounds of Rh, Ir, Pd, Pt or Au with oxygen or a halogen, the gap in r²SCAN+rVV10 was typically 30 to 50% narrower than HSE06's, which may itself be too wide."], "structure": {"cell": {"a": 6.369, "b": 8.289, "c": 10.159, "alpha": 93.61, "beta": 104.9, "gamma": 99.47}, "sites": [["Zn", "1a", 0, 0, 0], ["Au", "1f", 0.5, 0, 0.5], ["Au", "1g", 0, 0.5, 0.5], ["C", "2i", 0.01, 0.4241, 0.6832], ["C", "2i", 0.0967, 0.7309, 0.5893], ["C", "2i", 0.3233, 0.0063, 0.3081], ["C", "2i", 0.4531, 0.2246, 0.5519], ["O", "2i", 0.0151, 0.2547, 0.0304], ["O", "2i", 0.2613, 0.0285, 0.9123], ["O", "2i", 0.3974, 0.4476, 0.163], ["O", "2i", 0.4154, 0.7034, 0.0027], ["N", "2i", 0.0215, 0.3826, 0.7906], ["N", "2i", 0.1523, 0.8645, 0.642], ["N", "2i", 0.2242, 0.0099, 0.1966], ["N", "2i", 0.4291, 0.3553, 0.5834], ["H", "2i", 0.0195, 0.3016, 0.9439], ["H", "2i", 0.1461, 0.3202, 0.0986], ["H", "2i", 0.2307, -0.0051, 0.8148], ["H", "2i", 0.2672, 0.7299, 0.9752], ["H", "2i", 0.3834, 0.1248, 0.9384], ["H", "2i", 0.4051, 0.6181, 0.0651], ["H", "2i", 0.4702, 0.4932, 0.2576], ["H", "2i", 0.4975, 0.3906, 0.1259]], "relaxed_in": "r²SCAN+rVV10", "before_relaxation": {"source": "a measured one from the Crystallography Open Database", "space_group": "P-1", "cell": {"a": 6.638, "b": 8.546, "c": 10.085, "alpha": 92.84, "beta": 105.32, "gamma": 99.87}, "sites": [["Zn", "1a", 0, 0, 0], ["Au", "1f", 0.5, 0, 0.5], ["Au", "1g", 0, 0.5, 0.5], ["C", "2i", 0.0072, 0.4236, 0.6826], ["C", "2i", 0.1083, 0.7213, 0.5935], ["C", "2i", 0.3201, 0.0036, 0.3087], ["C", "2i", 0.4476, 0.2161, 0.5476], ["O", "2i", 0.0169, 0.2474, 0.0323], ["O", "2i", 0.2507, 0.0333, 0.9095], ["O", "2i", 0.3971, 0.4421, 0.1717], ["O", "2i", 0.4186, 0.7063, 0.0042], ["N", "2i", 0.013, 0.3837, 0.789], ["N", "2i", 0.1676, 0.8454, 0.649], ["N", "2i", 0.2195, 0.0067, 0.1993], ["N", "2i", 0.4215, 0.3403, 0.5753], ["H", "2i", 0.0082, 0.2902, 0.9506], ["H", "2i", 0.1438, 0.2912, 0.0939], ["H", "2i", 0.2086, 0.002, 0.8172], ["H", "2i", 0.2858, 0.7291, 0.9877], ["H", "2i", 0.3247, 0.1356, 0.9248], ["H", "2i", 0.4281, 0.6234, 0.0574], ["H", "2i", 0.4783, 0.5079, 0.2476], ["H", "2i", 0.4829, 0.4047, 0.1258]]}}, "values": {"formation_energy_eV_per_atom": -0.374, "energy_above_hull_meV_per_atom": 298, "cohesive_energy_eV_per_atom": 4.32, "band_gap_eV": 3.97, "gap_is_direct": false, "least_direct_gap_eV": 3.99, "density_g_per_cm3": 2.65, "volume_Å3_per_atom": 11.82, "magnetic_order": "none", "formation_energy_with_spin_orbit_eV_per_atom": -0.378, "band_gap_with_spin_orbit_eV": 3.98, "least_direct_gap_with_spin_orbit_eV": 4.0, "dimensions_of_bonding": 1, "is_polar": false, "nearest_neighbours_Å": {"O–H": 0.97, "C–N": 1.15, "Au–C": 1.99, "Zn–O": 2.07}, "neighbours": {"Zn": "4 O (2 at 2.07 and 2 at 2.10 Å) and 2 N at 2.12 Å [ZnO₄N₂ octahedron]", "Au1 and Au2": "4 C at 1.99 Å [AuC₄ square]", "C1, C2, C3 and C4": "1 N at 1.15 to 1.16 Å and 1 Au at 1.99 Å (N–C–Au 178 to 179°)", "O1 and O2": "2 H at 0.97 to 0.99 Å (104 to 109° apart) and 1 Zn at 2.07 to 2.10 Å", "O3 and O4": "2 H at 0.97 to 0.99 Å (105 to 110° apart)", "N1, N2 and N4": "1 C at 1.15 to 1.16 Å", "N3": "1 C at 1.15 Å and 1 Zn at 2.12 Å (C–N–Zn 172°)", "H1": "1 O at 0.99 Å, facing 1 N at 1.74 Å (O–H···N 179°)", "H2, H5 and H8": "1 O at 0.99 Å, facing 1 O at 1.71 to 1.73 Å (O–H···O 155 to 174°)", "H3 and H7": "1 O at 0.97 Å, facing 1 N at 1.88 to 1.91 Å (O–H···N 160 to 162°)", "H4 and H6": "1 O at 0.98 Å, facing 1 O at 1.78 to 1.81 Å (O–H···O 162 to 173°)"}, "lowest_mixture_of_other_formulas": [{"formula": "NH4CH2O2N", "space_group": "Ibam", "share_of_atoms": 0.639, "formation_energy_eV_per_atom": -0.731, "structure_is_from": "the Materials Project"}, {"formula": "ZnCO3", "space_group": "R-3c", "share_of_atoms": 0.116, "formation_energy_eV_per_atom": -1.623, "structure_is_from": "the Materials Project"}, {"formula": "C", "share_of_atoms": 0.093}, {"formula": "C3H6N6", "space_group": "P2_1/c", "share_of_atoms": 0.058, "formation_energy_eV_per_atom": -0.23}, {"formula": "N2", "space_group": "P4_2/mnm", "share_of_atoms": 0.046, "formation_energy_eV_per_atom": -0.047, "structure_is_from": "the Materials Project"}, {"formula": "Au", "share_of_atoms": 0.046}], "energy_above_that_mixture_meV_per_atom": 298}, "measured": ["Measured at 293 K: a = 6.638 Å, b = 8.546 Å, c = 10.085 Å, α = 92.84°, β = 105.32° and γ = 99.87° (Geisheimer et al., Dalton transactions, 2011; COD 7015982). The relaxed volume is 6.1% smaller. In the measured cell, the relaxed fractional coordinates put every atom but H within 0.22 Å of its measured place, and every H within 0.41 Å. A measured place of H is often rough, above all where it was found with X-rays, which hardly see H and put it too near the atom that it is bonded to. One C atom's nearest N in the measured crystal lies at 1.13 Å, and in the relaxed one those two lie 1.16 Å apart. Either the calculation or the measurement may be at fault, since published coordinates are often much less sure than the cell.", "Measured: volume 12.58 Å³/atom (293 K, diffraction)."], "notes_on_the_results": {"notes": ["DFT reaches this structure both by itself and after a learned potential has taken the relaxation's first steps. No distortion of lower symmetry was looked for, except any that an order of spins or orbitals brings, so the crystal may be unstable against one.", "Its volume ends 6% smaller than in the measured structure from which it began. The calculation leaves out thermal and zero-point expansion.", "The strongest bonds, judged by their lengths, form chains and separate AuC₄N₄ and H₂O groups, and the shortest contact between those is O–H at 1.71 Å. Between atoms other than H it is O–O at 2.66 Å.", "The formation energy is relative to hcp Zn, fcc Au, graphite, O₂ molecules, N₂ molecules and H₂ molecules.", "No moments survive from a start with parallel spins.", "The band gap is indirect, from the zone-boundary point k = (−0.5, 0.5, 0.5) to the zone-boundary point k = (0.5, 0, 0). The least direct gap lies at the zone-boundary point k = (0.5, 0, 0). Here k is in the reciprocal axes of the conventional cell."]}, "run_times": {"relaxation_and_ground_state": ["The learned potential PET-MAD, first guess at the structure, which DFT may not use (43 atoms): 28 s on 4 vCPUs (AMD EPYC).", "r²SCAN+rVV10 single point, 3 runs (43 atoms): from 10 s (12 k-points) to 16 s (24 k-points, spin-polarised) on 16 vCPUs (AMD EPYC), summing to 41 s.", "r²SCAN+rVV10 relaxation, 4 runs (43 atoms): from 12 s (12 k-points, 3 steps) to 37 s (24 k-points, 9 steps) on 16 vCPUs (AMD EPYC), summing to 89 s.", "r²SCAN+rVV10 single point with band energies, 3 runs (43 atoms, 24 k-points): from 11 s (bands at 30 k-points) to 25 s (bands at 82 k-points) on 16 vCPUs (AMD EPYC), summing to 54 s.", "r²SCAN+rVV10+SOC single point with band energies (43 atoms, 12 k-points, bands at 12 k-points): 30 s on 16 vCPUs (AMD EPYC).", "Together these used 59 vCPU-minutes."]}}